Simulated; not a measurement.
{"formula": "BaCoF4", "space_group": "Cmc2_1", "property": "relaxed structure and ground state", "method": {"name": "r²SCAN+D4", "program": "dft", "in_general": "The crystal is relaxed with density functional theory in a plane-wave PAW code, using r²SCAN+D4, with spin. That is r²SCAN, a meta-GGA functional, with the D4 correction for dispersion forces. DFT starts from a learned potential's guess (PET-MAD or PET-OMat) where that lies near the starting structure, and from the starting structure too where the guess goes far. A few collinear magnetic orders are tried wherever a moment survives, and the relaxation keeps the starting symmetry unless such an order lowers it. All this is at 0 K, for perfectly ordered crystals, without zero-point energy, spin–orbit coupling or a Hubbard U. D4 adds an attraction between pairs of atoms, whose strength goes by their elements, their numbers of neighbours and their estimated charges, and a term for triples. For many elements the pairs' strength can change abruptly with the number of neighbours, which put steps of up to 40 meV per atom in the energies of their measured crystals as we scaled the cells. Such steps turned up with Be, Na, Mg, K, Ca, Cr, Mn, Fe, Co, Ni, Rb, Sr, Tc, Ru, Pd, In, Sn, Cs, Ba, Eu, Re, Os, Tl and Pb, though seldom with some of them. Smaller ones, of up to about 7 meV per atom, also turned up with some of the other elements, most often Mo and W."}, "notes": ["The dispersion term of r²SCAN+D4 can change abruptly with an atom's number of neighbours. As we scaled measured crystals' cells, this put steps of up to 9 meV per atom in the energies of some with Co, and of up to 10 meV per atom in the energies of some with Ba. We didn't check this crystal or its elements' references for such a step. One could make its cell and energy wrong."], "structure": {"cell": {"a": 4.199, "b": 14.43, "c": 5.826}, "sites": [["Ba", "4a", 0, 0.1448, 0], ["Co", "4a", 0, 0.411, 0.04], ["F", "4a", 0, 0.078, 0.5459], ["F", "4a", 0, 0.2995, 0.2419], ["F", "4a", 0, 0.3317, 0.764], ["F", "4a", 0, 0.4727, 0.3557]], "relaxed_in": "r²SCAN+D4", "starting_structure": "a measured one from the Crystallography Open Database", "before_relaxation": {"space_group": "Cmc2_1", "cell": {"a": 4.217, "b": 14.657, "c": 5.866}, "sites": [["Ba", "4a", 0, 0.1476, 0], ["Co", "4a", 0, 0.4129, 0.0395], ["F", "4a", 0, 0.0796, 0.5461], ["F", "4a", 0, 0.3004, 0.2392], ["F", "4a", 0, 0.3332, 0.7642], ["F", "4a", 0, 0.4716, 0.3604]]}}, "values": {"volume_Å3_per_atom": 14.71, "density_g_per_cm3": 5.12, "formation_energy_eV_per_atom": -3.245, "band_gap_eV": 1.9, "least_direct_gap_eV": 1.9, "magnetic_order": "antiferromagnetic", "net_spin_moment_μB_per_formula_unit": 0.0, "largest_atomic_spin_moment_μB": 2.56}, "measured": ["Measured at an unlisted temperature: a = 4.217 Å, b = 14.657 Å and c = 5.866 Å (Kim et al., Journal of the American Chemical Society, 2010; COD 4103704). The relaxed volume is 2.6% smaller. In the measured cell, the relaxed fractional coordinates put every atom within 0.05 Å of its measured place."], "notes_on_the_results": {"notes": ["Relaxed BaCoF₄: space group Cmc2_1, 12 atoms in the primitive cell, 14.71 Å³ per atom, 5.12 g/cm³", "Neighbours: Ba has 11 F at 2.62 to 3.32 Å [2 more F at 3.86 Å]. Co has 6 F at 1.97 to 2.11 Å [CoF₆ octahedron, angles 80 to 97°]. F1 has 2 Co at 2.11 Å (171° apart) and 3 Ba (1 at 2.82, 1 at 3.23 and 1 at 3.32 Å). F2 has 1 Co at 1.99 Å and 3 Ba (1 at 2.64 and 2 at 2.70 Å). F3 has 1 Co at 1.97 Å and 3 Ba (2 at 2.62 and 1 at 3.03 Å). F4 has 2 Co at 1.99 and 2.04 Å (148° apart) and 2 Ba at 2.83 Å. The shortest Ba–Co distance is 3.50 Å and Co–Co 3.88 Å.", "Formation energy: −3.245 eV per atom, from bcc Ba (space group Im-3m), ferromagnetic fcc Co (space group Fm-3m; r²SCAN+D4 puts this form 26 meV per atom lower than hcp Co) and F₂ molecules.", "Magnetism: antiferromagnetic, with no net moment. Spins are opposed in all of the Co–Co pairs at 3.88 Å and in all at 4.20 Å. The spins form alternating (112) layers, 2.4 Å apart. The pairs that F bridges at over 140° are Co–F–Co at 3.88 Å (148°) and 4.20 Å (171°), all opposed. The moments within atomic spheres, whose radii are about 0.4 of each atom's shortest bond and so grow with it, are Co ±2.56, F2 ±0.04, F3 ±0.04 μB.", "This is the lowest state found from ten collinear starts. On the structure relaxed from parallel spins, rougher runs with fewer k-points give the states these energies in meV per Co, by the share of Co–Co pairs that are opposed: this order (all at 3.89 Å, all at 4.19 Å and 1/3 at 5.88 Å), −30; half at 3.89 Å, all at 4.19 Å and 2/3 at 5.88 Å, −26; none at 3.89 Å, all at 4.19 Å and 1/3 at 5.88 Å, −21; all at 3.89 Å, none at 4.19 Å and none at 5.88 Å, −10.4; parallel, 0. With each relaxed and with the full k-points, this state lies 43 meV per Co below parallel spins. The list leaves out further states, from −10.3 up.", "This order strains the crystal by up to 0.3% and shifts atoms by up to 0.02 Å, which is averaged out in the structure above.", "Band gap (r²SCAN+D4): 1.90 eV, direct. That is in the zone of the magnetic cell, which is twice as large as the crystal's primitive cell and folds its bands."]}, "run_times": {"this_calculation": ["r²SCAN+D4 single point, 14 runs: from 6 s (12 atoms, 36 k-points, light settings) to 45 s (12 atoms, 216 k-points, spin-polarised) on 4 vCPUs, summing to 4.3 min.", "r²SCAN+D4 single point, 2 runs (24 atoms, spin-polarised): 9 s (18 k-points, light settings) and 71 s (120 k-points) on 16 vCPUs (AMD EPYC).", "r²SCAN+D4 relaxation (12 atoms, 48 k-points, spin-polarised, 6 steps): 23 s on 4 vCPUs (AMD EPYC).", "r²SCAN+D4 relaxation (24 atoms, 24 k-points, spin-polarised, 8 steps): 20 s on 16 vCPUs (AMD EPYC).", "r²SCAN+D4 single point with band energies, 2 runs (24 atoms, 120 k-points, spin-polarised): 40 s (bands at 30 k-points) and 2.6 min (bands at 85 k-points) on 16 vCPUs (AMD EPYC).", "Together these used 98 vCPU-minutes."]}}